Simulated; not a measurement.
{"formula": "La(SeO3)2", "space_group": "C2/c", "property": "electric field gradients and quadrupole couplings", "method": {"name": "r²SCAN", "program": "dft", "known_error": "These runs use the DFT code's usual PAW data, as the ground state did."}, "notes": ["The gradients are for atoms at rest. Vzz is the tensor's principal value of largest size. A coupling is the size of eQVzz/h, for the isotope's tabulated quadrupole moment Q (Stone, IAEA, INDC(NDS)-0833, 2021). A site's number counts its element's sites in the structure's order.", "The gradients are those of the magnetic state, whose order, uneven filling of the orbitals or slight distortion can give a site a gradient or an asymmetry that the structure's symmetry forbids. Where it makes a site's atoms differ, the largest is given. An NQR line leaves out the hyperfine field of that order, which would split it.", "The remaining notes are on the crystal's structure and ground state.", "Without a U, r²SCAN can turn an insulating oxide or halide with moments into a metal.", "r²SCAN can give a metal moments that are too large, or that the real one lacks, and can choose the wrong order."], "caution": "Some of these results are doubtful; see the notes after them.", "structure": {"cell": {"a": 11.32, "b": 8.053, "c": 7.421, "beta": 124.87}, "sites": [["La", "4e", 0, 0.1579, 0.25], ["Se", "8f", 0.1899, 0.4928, 0.7106], ["O", "8f", 0.0993, 0.333, 0.0844], ["O", "8f", 0.133, 0.0449, 0.6402], ["O", "8f", 0.1852, 0.3867, 0.5068]], "relaxed_in": "r²SCAN", "starting_structure": "a calculated one from the Alexandria database"}, "values": {"sites": {"La": {"Vzz_1e21_V_per_m2": -11.9, "asymmetry": 0.01, "Vzz_axis": "along c", "isotope": "139La", "quadrupole_coupling_size_MHz": 59.5, "highest_NQR_line_MHz": 12.8}, "Se": {"Vzz_1e21_V_per_m2": -28.4, "asymmetry": 0.26}, "O1": {"Vzz_1e21_V_per_m2": 14.7, "asymmetry": 0.1, "isotope": "17O", "quadrupole_coupling_size_MHz": 9.12, "highest_NQR_line_MHz": 2.73}, "O2": {"Vzz_1e21_V_per_m2": 14.0, "asymmetry": 0.07, "isotope": "17O", "quadrupole_coupling_size_MHz": 8.69, "highest_NQR_line_MHz": 2.61}, "O3": {"Vzz_1e21_V_per_m2": 13.3, "asymmetry": 0.42, "isotope": "17O", "quadrupole_coupling_size_MHz": 8.21, "highest_NQR_line_MHz": 2.39}}}, "ground_state": {"method": "r²SCAN", "program": "dft", "energy_above_hull_meV_per_atom": 101, "magnetic_order": "antiferromagnetic", "kind_of_order_is_decided_in_this_method": false}, "notes_on_the_results": {"notes": ["At Se, O1, O2 and O3, a coarser mesh of k-points may change the gradient by up to a quarter, or by 0.04 × 10²¹ V/m² where it is small.", "The remaining notes are on the crystal's structure and ground state.", "Another structure of this formula, one built by analogy with a form of CeSe₂O₆, in space group P2_1/c, lies 6 meV per atom below the crystal.", "The magnetic order is undecided, since the lowest states are too close to rank with confidence."]}, "run_times": {"this_property": ["r²SCAN single point with electric field gradients (18 atoms, 9×9×9 k-mesh, spin-polarised): 2.3 min on 16 vCPUs (Intel Xeon).", "r²SCAN single point with electric field gradients on a coarser k-mesh as a check (18 atoms, 7×7×7 k-mesh, spin-polarised): 90 s on 16 vCPUs (Intel Xeon).", "Together these used 61 vCPU-minutes."]}}